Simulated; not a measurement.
{"formula": "Fr2Ag2ZrSe4", "space_group": "C222", "property": "refractive index and optical absorption", "method": {"name": "r²SCAN+rVV10 by independent particles, moved to HSE06's gap, without excitons, local fields, phonons or spin–orbit coupling", "program": "dft", "known_error": "In our tests on 54 crystals with direct gaps over 1.2 eV, it missed the refractive index measured below the gap by 3% on average, while Abbe numbers were about a quarter too high, and absorption near the edge was often only half the measured."}, "notes": ["The onsets share the error of HSE06's gap. In our tests on nine compounds of Cu with an early transition metal, HSE06 was usually too wide, by 0.3 eV on average, and in two such oxides of Ag it was within 0.25.", "The remaining notes are on the crystal's structure and ground state.", "Nearly all the compounds of Fr from which the hull is built are copies of like elements' compounds, so a missing competing phase is likelier than usual.", "r²SCAN+rVV10 puts Cu's and Ag's filled d levels too high, so such a compound's gap is typically 0.6 to 1.1 eV too narrow, and can close."], "structure": {"cell": {"a": 6.303, "b": 14.521, "c": 6.296}, "sites": [["Fr", "4k", 0.25, 0.25, 0.2694], ["Ag", "2a", 0, 0, 0], ["Ag", "2c", 0.5, 0, 0.5], ["Zr", "2b", 0, 0.5, 0], ["Se", "8l", 0.2335, 0.3976, 0.7683]], "relaxed_in": "r²SCAN+rVV10", "starting_structure": "a guess, made by putting other elements into another crystal's structure, with its cell estimated from like compounds, by learned potentials and a fit to DFT's volumes"}, "values": {"refractive_index_at_long_wavelengths": 2.31, "electronic_permittivity": 5.34, "refractive_index_at_589_nm": 2.47, "refractive_index_at_589_nm_by_polarisation": {"along a": 2.49, "along b": 2.43, "along c": 2.48}, "birefringence_at_long_wavelengths": 0.058, "birefringence_at_589_nm": 0.068, "abbe_number": 10, "onset_of_direct_absorption_at_1_per_μm_eV": 3.09, "onset_above_band_gap_eV": 0.46, "onset_of_direct_absorption_at_10_per_μm_eV": 3.41, "direct_absorption_at_589_nm_per_μm": 0, "efficiency_of_an_ideal_solar_cell_0.5_μm_thick_by_direct_absorption_percent": 3.2}, "ground_state": {"method": "r²SCAN+rVV10", "program": "dft", "energy_above_hull_meV_per_atom": 0, "magnetic_order": "none"}, "notes_on_the_results": {"notes": ["Every transition is moved up by 0.54 eV, which makes the least direct gap 3.01 eV, as in HSE06. The band gap in HSE06 is 2.63 eV, and without phonons nothing is absorbed between the two.", "The transition across r²SCAN+rVV10's least direct gap, at Γ, is allowed: its Kane energy 2|p|²/m is 1.63 eV, as a mean over polarisations (0.00 along a, 4.9 along b and 0.00 along c).", "Some polarisation reaches 1 per μm at 3.02 eV, and at 3.27 eV all of them do, a spread of 0.24 eV. By axis, it is first reached at 3.15 eV along a, 3.02 eV along b and 3.27 eV along c.", "Up to 10 eV, the mean ε₂, smoothed by 0.1 eV, has peaks of 7.6 at 4.1 eV, 6.6 at 5.0 eV and 5.1 at 7.9 eV.", "Sunlight (AM1.5G) offers 4.7 mA/cm² above the band gap of 2.63 eV, of which a film 500 nm thick on a mirror, with no reflection at its front, absorbs 1.5 by direct transitions. With only the radiative loss of a perfect absorber with that gap, a film's efficiency would be 3.2%. With so indirect a gap a real film also absorbs with a phonon's help, as silicon does, and could be far more efficient."]}, "run_times": {"this_property": ["HSE06 single point with band energies (9 atoms, 36 k-points, bands at 4 k-points): 32 s on 32 vCPUs (Intel Xeon).", "r²SCAN+rVV10 single point with independent-particle optics, 2 runs (9 atoms, 64 k-points): 2.0 min (1 k-point for the optics, 23 empty bands) and 20 min (56 empty bands, k·p interpolation between the k-points) on 4 vCPUs (Intel Xeon).", "Together these used 1.8 vCPU-hours."]}}